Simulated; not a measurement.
{"formula": "Mg8NiIn5", "space_group": "I-4", "property": "optical response and colour of a metal", "method": {"name": "r²SCAN", "program": "dft", "known_error": "In our tests on 21 metals, its reflectance near 633 nm missed the measured one by 4 percentage points in the median, but by 19 to 28 in copper, TiN and AuAl₂, and in an earlier test by 38 in VN."}, "notes": ["The spectrum is that of independent particles, without local fields or spin–orbit coupling. The free electrons' damping isn't calculated, but taken as 0.1 eV. The transitions between bands are smeared by 0.1 eV, and their lifetimes, which would smooth peaks and dips, are left out.", "A reflectance is a flat surface's at normal incidence, and the colour is that of its mirror reflection in daylight. They and ε are means over polarisations. The film is free-standing and has that mean ε, and the sunlight is AM1.5G. The sphere is far smaller than the wavelength, and a value for a range is a mean over photon energy.", "The lowest plasmon is taken as the first energy at which ε₁ rises through zero with an ε₂ under 2, or under 5 if that zero is sharp. The strongest peak of energy loss can lie far higher. Over 8 eV ε₁ often grazes zero, so the plasmon can be many eV wide, and another zero could have counted. Its energy hasn't been tested against measurement."], "values": {"unscreened_plasma_energy_of_free_electrons_eV": 4.04, "least_unscreened_plasma_energy_over_polarisations_eV": 3.68, "polarisation_of_plasmon_and_onset": "across c", "lowest_plasmon_eV": 11.27, "interband_onset_eV": null, "reflectance_percent": {"450 nm": 82, "550 nm": 81, "633 nm": 81, "650 nm": 81}, "permittivity_at_633_nm": {"ε1": -28, "ε2": 22}, "interband_ε2": {"0.5 eV": 211, "0.75 eV": 140, "1 eV": 85, "1.25 eV": 52, "1.5 eV": 35, "2 eV": 21, "3 eV": 6.7, "5 eV": 1.5}, "plasmonic_quality_−ε1/ε2_at_633_nm": 1.3, "colour_CIELAB": {"L*": 92, "a*": 0, "b*": 0, "C*": 0}, "sunlight_absorbed_by_an_opaque_piece_percent": 18, "daylight_through_a_10_nm_film_percent": 17, "width_of_hyperbolic_range_eV": 0.0, "absorption_of_a_small_sphere_in_water_um2_per_um3": {"400 to 700 nm": 7.7, "700 to 1350 nm": 1.9}, "mean_interband_ε2_from_800_to_2500_nm": 97}, "structure": {"cell": {"a": 8.436, "c": 8.847}, "sites": [["Mg", "8g", 0.0674, 0.1655, 0.2326], ["Mg", "8g", 0.0764, 0.2889, 0.9065], ["Ni", "2a", 0, 0, 0], ["In", "2c", 0, 0.5, 0.25], ["In", "8g", 0.0967, 0.2346, 0.5629]], "relaxed_in": "r²SCAN", "starting_structure": "a calculated one from the Alexandria database"}, "ground_state": {"method": "r²SCAN", "program": "dft", "energy_above_hull_meV_per_atom": 89, "magnetic_order": "none"}, "notes_on_the_results": {"notes": ["The free electrons' plasma energy is 4.04 eV (4.2 across c and 3.7 along c). The plasmon is given for light polarised across c, where the crystal conducts best. With the transitions between bands, the lowest plasmon lies at 11.27 eV, where that polarisation's ε₁ rises through zero and ε₂, with the free electrons' part, is 0.20.", "For light polarised across c, the ε₂ of the transitions between bands is already over 1 at 0.3 eV, the lowest energy that is looked at, so no onset is given. A clear window, in which it stays under 1 just above the plasmon, is looked for only where the plasmon lies under 5 eV.", "The absorption of a small sphere of it in water has no strong, clear peak between 0.5 and 5 eV, but rises to 196 μm² per μm³ by 5 eV. The sphere's plasmon needs ε₁ near −3.5 and a small ε₂."]}, "run_times": {"this_property": ["r²SCAN single point with independent-particle optics (14 atoms, 192 k-points, 48-point k-mesh for the optics, 177 bands, k·p interpolation between the k-points): 2.6 min on 4 vCPUs (Intel Xeon)."]}}